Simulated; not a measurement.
{"material": "amorphous SiO₂/largely crystalline HfO₂ with an oxide layer of 75% U and 25% Yb", "family": "dipole layers between amorphous silica and largely crystalline hafnia", "design": {"dopant": "U", "codopant": "Yb", "share": 25}, "added_cations_1e14_per_cm2": {"U": 5.44, "Yb": 1.81}, "method": "Learned potentials made this structure. NEP89 quenched the two films, and PET-MAD relaxed them, and then, with every mass set to 25 u, melted the middle of the stack at 5000 K, held it at 3200 K for 4.5 ps, cooled it to 1400 K in 9 ps and then to 100 K, and relaxed it. r²SCAN in VASP at 420 eV (PAW, Γ point, dipole correction) then relaxed it for up to 12 steps, towards 0.12 eV/Å. Atoms tagged 0 stayed where the potentials put them, and those tagged 2 moved as one body. A threshold shift is the vacuum step of a blank, which is the same stack with a layer of HfO₂, less this stack's. The learned potential is poor for open 4f shells, so it melted Lu in place of Yb, and only the DFT relaxation tells the two apart. There Yb is trivalent, with its 4f electrons held in the core, so their levels are left out of the gap. Our DFT code has no PAW file of Eu, Gd or Yb with 4f in the core, so VASP calculated these cells. The undoped ones are our DFT code's.", "check_against_measurements": "This method missed its check: for six elements, differences between mean shifts were 0.32 V off, where 0.25 was allowed and predicting no change gives 0.44. That supports a large change's direction, and not its size. The other quantities are unchecked. No measured shift was compared for U. No measured shift was compared for Yb.", "limits": "There is no silicon channel, gate metal or fixed charge, and the layer was put at the interface by hand. The potentials have no explicit long-range electrostatics. PET-MAD's energies favour large dipoles more than r²SCAN's do, so it probably exaggerates differences between layers. The slab's free faces can set its gap. The melt's height is fixed by an assumed volume for each oxide, which the added thickness mostly repeats.", "note": "This is one small glass. Its step scatters from glass to glass by 0.6 to 1.2 V, depending on the layer, so only the mean of many is a prediction. A state's shares are of its weight inside VASP's PAW spheres, and another division would give other shares.", "zero_of_the_shifts": "The blank only adds HfO₂ to HfO₂, which should shift nothing, yet its vacuum step lies 0.26 ± 0.05 V from that of the stack with no layer, for an unknown cause. So the zero of these shifts is unsure by about that much, and those from the blank were mostly more negative than the measured ones. This layer's mean shift is negative from the blank and positive from the stack with no layer, so the calculation doesn't show which way it moves a threshold.", "threshold_shift_of_all_cells_V": {"mean": -0.079, "standard_error": 0.065, "cells": 127, "mean_from_the_stack_with_no_layer": 0.186}, "r2SCAN": {"vacuum_step_hafnia_less_silica_eV": -0.5, "slab_gap_eV": 1.843, "highest_filled_state_shares": {"Si": 0.0, "O": 0.92, "Hf": 0.06, "U": 0.01, "Yb": 0.01}, "lowest_empty_state_shares": {"Si": 0.0, "O": 0.01, "Hf": 0.0, "U": 0.99, "Yb": 0.0}, "threshold_shift_V": 0.104, "largest_force_left_eV_per_angstrom": 0.118, "dopants": {"U": {"effective_coordination_number": 4.79, "oxygen_bond_angstrom": 2.031, "share_of_its_oxygens_on_Si": 0.32, "share_of_its_oxygens_on_Hf": 0.58}, "Yb": {"effective_coordination_number": 6.07, "oxygen_bond_angstrom": 2.253, "share_of_its_oxygens_on_Si": 0.31, "share_of_its_oxygens_on_Hf": 0.62}}, "Si_O_Si_bridges": 36, "oxygens_on_one_Si": 24, "O_O_bonds": 0}, "structure_from_the_learned_potentials": {"cell_angstrom": [10.5, 10.5, 31.0], "elements": "Si O O Si Si Si Si O O Si Si O Si O O O O O O Si O O Si O O O O Si O Si O Si O O O O O O Si O O O Si O Si O Si Si O Si O Si Si O O Si O O O O O O O Si O Si O O O O O O O O O O Hf O O O O O O Hf Hf O Hf Hf Hf Hf O Hf O O Hf Hf Hf O O O O O O Hf Hf O O O O O O O Hf O O Hf O O O O O Hf O Hf O O O O O O O Hf O Hf O Hf Hf O O O Hf O Hf Hf O U O O O Yb Yb O O O O O O O U O O O O U O U O O U U O O O", "tags": "11100111110010101000110110011010100010101011100001110010100110110111010111121121121111111211121121112122112111212211122121112212122112112111221111111111111111111111111111111", "positions_angstrom": [[7.988, 10.403, 13.249], [4.718, 5.563, 9.879], [4.446, 2.359, 12.997], [3.596, 3.694, 6.593], [5.059, 10.08, 8.413], [5.772, 6.476, 10.712], [10.091, 0.847, 20.317], [0.567, 0.645, 16.235], [6.595, 6.423, 14.492], [1.669, 6.855, 18.155], [6.963, 6.134, 8.18], [6.933, 4.547, 8.471], [10.1, 10.104, 11.249], [4.485, 0.013, 5.202], [8.221, 8.721, 19.485], [4.47, 0.942, 7.717], [7.611, 6.23, 20.4], [0.477, 1.61, 7.86], [4.698, 9.013, 7.265], [1.615, 8.083, 7.052], [10.269, 5.358, 13.643], [10.232, 5.842, 9.292], [4.222, 6.594, 6.546], [9.338, 0.16, 14.145], [10.306, 2.887, 14.563], [10.227, 4.294, 7.202], [6.672, 10.283, 8.579], [4.42, 9.236, 11.356], [6.11, 2.03, 16.821], [5.058, 1.201, 6.199], [5.161, 7.811, 11.372], [3.952, 9.093, 5.801], [10.099, 0.023, 9.702], [4.401, 7.62, 5.265], [2.312, 8.982, 5.842], [0.42, 6.954, 6.979], [0.504, 7.924, 18.555], [8.428, 6.353, 7.478], [4.434, 3.963, 9.721], [5.656, 6.439, 7.288], [8.547, 10.288, 11.738], [4.059, 3.789, 8.14], [3.446, 3.639, 12.676], [3.506, 3.684, 11.034], [7.171, 3.238, 9.401], [4.502, 2.638, 5.749], [7.608, 0.792, 7.68], [0.862, 3.185, 7.677], [8.03, 2.126, 8.552], [5.295, 1.016, 13.243], [9.041, 10.462, 21.263], [0.727, 4.845, 10.145], [9.959, 5.845, 7.718], [2.048, 3.235, 6.577], [0.134, 8.612, 11.526], [10.395, 0.1, 8.114], [6.864, 6.953, 9.577], [1.39, 3.783, 9.104], [3.802, 5.15, 5.944], [4.281, 9.68, 9.784], [3.844, 4.83, 13.696], [8.996, 0.065, 7.251], [8.598, 1.363, 16.406], [2.75, 8.398, 13.783], [0.916, 9.347, 7.853], [0.75, 4.118, 14.008], [5.65, 2.868, 9.856], [6.921, 1.122, 13.455], [6.688, 1.162, 6.364], [1.699, 5.938, 10.86], [2.917, 7.122, 7.46], [3.099, 9.055, 12.309], [5.195, 8.732, 19.909], [10.225, 0.282, 18.844], [8.217, 4.999, 16.253], [6.936, 0.288, 25.798], [7.431, 5.475, 18.535], [8.107, 3.409, 18.521], [8.866, 6.064, 24.157], [10.411, 5.534, 20.906], [0.975, 0.758, 21.262], [10.13, 4.024, 23.416], [10.286, 4.356, 11.354], [5.662, 6.93, 21.112], [0.436, 6.764, 12.125], [4.154, 3.069, 19.387], [4.037, 5.037, 18.64], [2.887, 8.68, 20.619], [0.458, 2.479, 22.517], [5.464, 5.864, 24.667], [6.759, 8.498, 21.915], [5.735, 2.322, 22.857], [6.418, 9.449, 16.86], [3.777, 9.456, 24.625], [7.052, 10.199, 20.799], [0.036, 5.96, 22.865], [7.803, 7.642, 23.451], [3.495, 10.409, 21.557], [3.973, 2.336, 21.786], [7.072, 7.085, 17.332], [6.848, 4.866, 25.641], [9.792, 2.46, 20.565], [0.568, 7.565, 23.921], [5.696, 9.907, 24.607], [9.553, 7.287, 20.015], [0.562, 0.605, 12.164], [7.61, 2.731, 23.708], [6.348, 6.153, 22.888], [1.021, 8.384, 21.204], [3.79, 7.711, 22.207], [2.188, 2.528, 23.542], [9.317, 7.626, 22.054], [2.94, 0.599, 23.37], [6.262, 7.935, 24.777], [5.217, 10.466, 12.02], [5.241, 7.975, 17.921], [9.464, 5.725, 18.646], [6.582, 0.32, 22.99], [4.822, 4.151, 23.644], [6.379, 5.517, 11.847], [3.71, 6.596, 25.169], [3.192, 4.244, 22.305], [4.44, 6.358, 16.947], [6.289, 2.374, 18.999], [8.745, 9.322, 24.069], [10.089, 0.856, 23.512], [6.468, 1.861, 20.978], [9.101, 2.452, 25.747], [1.601, 2.568, 18.794], [2.037, 5.69, 23.135], [4.657, 1.342, 24.194], [0.117, 4.074, 19.379], [4.871, 0.761, 18.87], [8.378, 0.98, 24.628], [1.957, 9.504, 14.718], [10.397, 9.358, 22.785], [8.503, 4.107, 24.842], [1.615, 3.545, 21.14], [1.704, 5.311, 18.689], [4.168, 5.287, 20.904], [2.66, 7.723, 23.925], [1.655, 9.654, 23.673], [1.823, 2.885, 16.661], [3.25, 5.902, 15.345], [7.401, 9.003, 13.815], [4.888, 0.484, 16.684], [1.795, 3.5, 12.907], [1.882, 7.121, 16.584], [7.951, 3.471, 10.774], [8.569, 9.975, 17.766], [1.711, 9.58, 17.106], [1.585, 4.582, 15.309], [7.862, 3.647, 13.846], [2.399, 10.131, 19.201], [1.714, 7.144, 13.6], [5.534, 6.375, 19.164], [3.853, 9.244, 17.038], [7.401, 0.649, 19.01], [3.031, 1.476, 19.83], [3.354, 4.11, 16.916], [3.049, 7.367, 18.979], [3.936, 7.679, 14.587], [10.43, 3.498, 17.285], [0.751, 0.829, 14.233], [8.83, 6.556, 11.913], [8.525, 3.171, 16.258], [3.001, 1.208, 17.175], [9.068, 8.514, 16.087], [7.678, 7.554, 15.316], [8.292, 4.774, 12.393], [4.739, 0.346, 14.626], [2.272, 1.886, 14.836], [5.865, 4.224, 18.204]]}, "structure_after_r2SCAN": {"cell_angstrom": [10.5, 10.5, 31.0], "elements": "Si O O Si Si Si Si O O Si Si O Si O O O O O O Si O O Si O O O O Si O Si O Si O O O O O O Si O O O Si O Si O Si Si O Si O Si Si O O Si O O O O O O O Si O Si O O O O O O O O O O Hf O O O O O O Hf Hf O Hf Hf Hf Hf O Hf O O Hf Hf Hf O O O O O O Hf Hf O O O O O O O Hf O O Hf O O O O O Hf O Hf O O O O O O O Hf O Hf O Hf Hf O O O Hf O Hf Hf O U O O O Yb Yb O O O O O O O U O O O O U O U O O U U O O O", "tags": "11100111110010101000110110011010100010101011100001110010100110110111010111121121121111111211121121112122112111212211122121112212122112112111221111111111111111111111111111111", "positions_angstrom": [[8.301, 10.233, 13.362], [4.848, 5.495, 9.96], [4.768, 2.281, 12.888], [3.596, 3.694, 6.593], [5.059, 10.08, 8.413], [5.883, 6.483, 10.709], [10.856, 0.719, 20.139], [1.055, 0.529, 16.16], [7.324, 6.008, 14.421], [2.337, 6.709, 18.055], [6.963, 6.134, 8.18], [6.933, 4.547, 8.471], [10.303, 9.978, 11.224], [4.485, 0.013, 5.202], [8.921, 8.6, 19.386], [4.47, 0.942, 7.717], [8.318, 6.105, 20.219], [0.477, 1.61, 7.86], [4.698, 9.013, 7.265], [1.615, 8.083, 7.052], [10.571, 5.252, 13.81], [10.272, 5.873, 9.283], [4.222, 6.594, 6.546], [9.685, 0.096, 14.179], [10.72, 2.751, 14.577], [10.227, 4.294, 7.202], [6.672, 10.283, 8.579], [4.584, 9.244, 11.342], [6.698, 1.898, 16.709], [5.058, 1.201, 6.199], [5.251, 7.783, 11.375], [3.952, 9.093, 5.801], [10.145, 0.009, 9.714], [4.401, 7.62, 5.265], [2.312, 8.982, 5.842], [0.42, 6.954, 6.979], [1.164, 7.756, 18.478], [8.428, 6.353, 7.478], [4.523, 3.914, 9.692], [5.656, 6.439, 7.288], [8.79, 10.047, 11.838], [4.059, 3.789, 8.14], [3.711, 3.532, 12.606], [3.602, 3.561, 10.973], [7.245, 3.257, 9.403], [4.502, 2.638, 5.749], [7.608, 0.792, 7.68], [0.862, 3.185, 7.677], [8.03, 2.126, 8.552], [5.606, 0.931, 13.176], [9.835, 10.346, 21.124], [0.841, 4.936, 10.092], [9.959, 5.845, 7.718], [2.048, 3.235, 6.577], [0.388, 8.489, 11.398], [10.395, 0.1, 8.114], [6.922, 6.986, 9.553], [1.39, 3.783, 9.104], [3.802, 5.15, 5.944], [4.312, 9.67, 9.792], [4.219, 4.726, 13.567], [8.996, 0.065, 7.251], [9.146, 1.181, 16.457], [3.072, 8.292, 13.771], [0.916, 9.347, 7.853], [1.117, 4.047, 14.07], [5.75, 2.838, 9.856], [7.23, 0.962, 13.469], [6.688, 1.162, 6.364], [1.879, 5.955, 10.775], [2.917, 7.122, 7.46], [3.322, 9.122, 12.366], [5.827, 8.544, 19.753], [10.953, 0.07, 18.686], [8.909, 4.888, 16.236], [7.707, 0.179, 25.634], [8.094, 5.376, 18.32], [8.722, 3.246, 18.361], [9.637, 5.956, 23.994], [11.159, 5.422, 20.775], [1.756, 0.693, 21.08], [10.901, 3.915, 23.252], [10.389, 4.643, 11.403], [6.414, 6.804, 20.952], [0.65, 6.704, 12.167], [4.821, 2.951, 19.246], [4.744, 4.922, 18.496], [3.686, 8.543, 20.475], [1.218, 2.367, 22.394], [6.235, 5.756, 24.503], [7.509, 8.377, 21.745], [6.506, 2.232, 22.725], [7.002, 9.444, 16.927], [4.547, 9.347, 24.462], [7.869, 10.096, 20.712], [0.805, 5.855, 22.728], [8.574, 7.534, 23.287], [4.258, 10.281, 21.41], [4.701, 2.2, 21.654], [7.748, 7.017, 17.087], [7.619, 4.757, 25.477], [10.531, 2.328, 20.385], [1.339, 7.457, 23.758], [6.467, 9.798, 24.443], [10.194, 7.104, 19.886], [0.802, 0.463, 12.137], [8.381, 2.622, 23.544], [7.114, 6.047, 22.72], [1.847, 8.298, 21.122], [4.572, 7.577, 22.063], [2.959, 2.419, 23.378], [10.088, 7.501, 21.904], [3.711, 0.491, 23.206], [7.033, 7.826, 24.614], [5.519, 10.413, 11.926], [5.894, 7.835, 17.764], [10.135, 5.533, 18.542], [7.352, 0.211, 22.826], [5.593, 4.043, 23.48], [6.683, 5.598, 11.802], [4.48, 6.487, 25.005], [3.948, 4.136, 22.169], [5.095, 6.216, 16.793], [6.95, 2.219, 18.883], [9.516, 9.213, 23.905], [10.86, 0.747, 23.349], [7.18, 1.795, 20.846], [9.872, 2.343, 25.583], [2.3, 2.419, 18.678], [2.808, 5.582, 22.971], [5.427, 1.233, 24.03], [0.863, 3.963, 19.3], [5.531, 0.638, 18.758], [9.149, 0.872, 24.464], [2.358, 9.37, 14.788], [11.182, 9.224, 22.652], [9.273, 3.998, 24.678], [2.371, 3.427, 21.003], [2.41, 5.153, 18.562], [4.912, 5.152, 20.739], [3.43, 7.614, 23.761], [2.426, 9.546, 23.51], [2.457, 2.764, 16.577], [3.802, 5.745, 15.292], [7.786, 8.858, 14.066], [5.483, 0.33, 16.576], [2.054, 3.482, 12.863], [2.507, 6.946, 16.48], [8.095, 3.56, 10.748], [9.194, 9.766, 17.635], [2.276, 9.522, 17.096], [2.088, 4.458, 15.295], [8.258, 3.502, 13.864], [3.118, 10.023, 19.11], [1.96, 7.13, 13.528], [6.258, 6.255, 18.982], [4.461, 9.098, 16.931], [8.112, 0.523, 18.923], [3.731, 1.362, 19.77], [3.999, 3.968, 16.78], [3.733, 7.211, 18.843], [4.303, 7.499, 14.414], [11.057, 3.308, 17.234], [1.147, 0.671, 14.184], [9.082, 6.733, 12.626], [9.138, 2.999, 16.255], [3.58, 1.038, 16.989], [9.831, 8.274, 15.878], [8.591, 7.145, 15.056], [8.449, 4.753, 12.445], [5.026, 0.266, 14.542], [2.666, 1.802, 14.696], [6.545, 4.09, 18.076]]}, "run_times": ["melt and quench of 2 cells with the learned potential PET-MAD, 64 runs (173 atoms): 2,969 to 5,810 s each on 4 vCPUs (AMD EPYC, Intel Xeon).", "r²SCAN relaxation in VASP, 127 runs (173 atoms): 1,730 to 6,597 s each on 16 vCPUs (AMD EPYC, Intel Xeon).", "HSE06 single point in VASP, 4 runs (173 atoms): 1,782 to 3,195 s each on 16 vCPUs (AMD EPYC, Intel Xeon).", "r²SCAN relaxation in VASP, with no result as it passed its time limit: 24,004 s on 16 vCPUs (Intel Xeon)."]}